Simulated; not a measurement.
{"formula": "SiICl2", "space_group": "C2/m", "property": "relaxed structure and formation energy", "method": {"name": "r²SCAN+rVV10", "program": "dft", "known_error": "On crystals of molecules or chains in our tests, it missed measured formation enthalpies by 0.07 eV per atom and volumes by 3% on average. Its competing phases and elements may have used any of our builds. Put on one zero, their energies agreed within 0.13 meV per atom in nine of ten, but about one magnetic run in fifty ended in another state."}, "notes": ["The values with spin–orbit coupling rest on a further run, with no atom moved. All the others leave it out.", "The hull is built from a list of measured and predicted phases of these elements, in the same method. Most of those were relaxed by a learned potential and then loosely by DFT, which in a few left the potential's cell as it was.", "The cohesive energy is relative to free atoms, and not to free molecules.", "Our list of phases has no other structure of this formula, so none was compared.", "In a crystal of molecules, the gap in r²SCAN+rVV10 was typically 35 to 45% narrower than by G₀W₀ in our tests.", "With spin–orbit coupling a gap in r²SCAN+rVV10 is usually too narrow, so it needn't be nearer the real one than the gap without."], "values": {"formation_energy_eV_per_atom": -1.027, "energy_above_hull_meV_per_atom": 42, "cohesive_energy_eV_per_atom": 3.25, "band_gap_eV": 3.9, "gap_is_direct": false, "least_direct_gap_eV": 4.06, "density_g_per_cm3": 2.74, "volume_Å3_per_atom": 34.28, "magnetic_order": "none", "formation_energy_with_spin_orbit_eV_per_atom": -1.021, "band_gap_with_spin_orbit_eV": 3.79, "least_direct_gap_with_spin_orbit_eV": 3.95, "dimensions_of_bonding": 0, "is_polar": false, "nearest_neighbours_Å": {"Si–Cl": 2.04, "Si–I": 2.42}, "neighbours": {"Si": "2 Cl at 2.04 Å (109° apart), 1 Si at 2.33 Å and 1 I at 2.42 Å [SiCl₂I, with angles of 109 and 111°]", "I": "1 Si at 2.42 Å", "Cl": "1 Si at 2.04 Å"}, "lowest_mixture_of_other_formulas": [{"formula": "SiCl4", "space_group": "P2_1/c", "share_of_atoms": 0.625, "formation_energy_eV_per_atom": -1.5, "structure_is_from": "the Materials Project"}, {"formula": "SiI3", "space_group": "R-3", "share_of_atoms": 0.333, "formation_energy_eV_per_atom": -0.393, "structure_is_from": "the Materials Project"}, {"formula": "Si", "share_of_atoms": 0.042}], "energy_above_that_mixture_meV_per_atom": 42}, "structure": {"cell": {"a": 6.806, "b": 11.114, "c": 7.665, "beta": 108.93}, "sites": [["Si", "4i", 0.0512, 0, 0.1606], ["I", "4i", 0.2571, 0, 0.7469], ["Cl", "8j", 0.2266, 0.1501, 0.2564]], "relaxed_in": "r²SCAN+rVV10", "before_relaxation": {"source": "a calculated one, made by putting other elements into a structure from the Materials Project or the Crystallography Open Database and relaxing it with the learned potential PET-OMat", "space_group": "C2/m", "cell": {"a": 7.607, "b": 12.001, "c": 8.487, "beta": 109.39}, "sites": [["Si", "4i", 0.0462, 0, 0.1472], ["I", "4i", 0.2317, 0, 0.7683], ["Cl", "8j", 0.2052, 0.1387, 0.2383]]}}, "notes_on_the_results": {"notes": ["DFT reaches this structure both by itself and after a learned potential has taken the relaxation's first steps. No distortion of lower symmetry was looked for, except any that an order of spins or orbitals brings, so the crystal may be unstable against one.", "The strongest bonds, judged by their lengths, form separate Si₂I₂Cl₄ groups, and the shortest contact between those is I–Cl at 3.89 Å.", "The formation energy is relative to diamond Si, solid I₂ and Cl₂ molecules.", "No moments survive from a start with parallel spins.", "The band gap is indirect, from the zone-boundary point k = (0.5, 0.5, −0.5) to the zone-boundary point k = (0, 1, 0.5). The least direct gap lies at a point near k = (0.29, 1, −0.35). Here k is in the reciprocal axes of the conventional cell."]}, "run_times": {"relaxation_and_ground_state": ["r²SCAN+rVV10 single point, 3 runs (8 atoms): from 3 s (3×3×3 k-mesh) to 7 s (24 k-points, spin-polarised) on 4 vCPUs (AMD EPYC), summing to 17 s.", "r²SCAN+rVV10 relaxation, 3 runs (8 atoms): from 6 s (3×3×3 k-mesh, 4 steps) to 11 s (30 k-points, 9 steps) on 4 vCPUs (AMD EPYC), summing to 26 s.", "r²SCAN+rVV10 relaxation (8 atoms, 180 k-points, 2 steps): 8 s on 16 vCPUs (Intel Xeon).", "r²SCAN+rVV10 single point with band energies (8 atoms, 32 k-points, bands at 85 k-points): 4 s on 16 vCPUs (AMD EPYC).", "r²SCAN+rVV10 single point with band energies, 2 runs (8 atoms, 32 k-points): 4 s (bands at 11 k-points) and 8 s (bands at 54 k-points) on 4 vCPUs (AMD EPYC).", "r²SCAN+rVV10+SOC single point with band energies, 2 runs (8 atoms, 3×3×3 k-mesh): 5 s (bands at 12 k-points) and 6 s (with a search for the band edges over many further k-points) on 16 vCPUs (Intel Xeon).", "Together these used 9.8 vCPU-minutes."]}}